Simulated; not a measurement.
{"formula": "Y5Sn3", "space_group": "I4/mcm", "property": "magnetic ground state among collinear orders", "method": {"name": "r²SCAN", "program": "dft", "known_error": "On metals with no moment on V to Ni or in an f shell in our tests, it told rightly whether a magnet has a net moment or is an antiferromagnet in 4 of 7, gave moments to 7 of 18 that have no magnetic order, and made weak magnets' moments several times too large. Its competing phases and elements may have used any of our builds. Put on one zero, their energies agreed within 0.13 meV per atom in nine of ten, but about one magnetic run in fifty ended in another state."}, "notes": ["The moments are spins alone, and a site's is that within a sphere whose radius is about 0.4 of its atom's shortest bond.", "A label such as Y1 counts that element's sites, in the structure's order.", "The values with spin–orbit coupling rest on a further run, with no atom moved and the spins started along c. All the others leave it out.", "The polarisation is averaged over about 0.1 eV.", "r²SCAN can give a metal moments that are too large, or that the real one lacks, and can choose the wrong order."], "caution": "Some of these results are doubtful; see the notes after them.", "structure": {"cell": {"a": 12.03, "c": 6.253}, "sites": [["Y", "4b", 0, 0.5, 0.25], ["Y", "16k", 0.0803, 0.2169, 0], ["Sn", "4a", 0, 0, 0.25], ["Sn", "8h", 0.1609, 0.6609, 0]], "relaxed_in": "r²SCAN", "starting_structure": "a guess, made by putting other elements into another crystal's structure, and relaxing or resizing it with learned potentials"}, "values": {"magnetic_order": "ferromagnetic", "kind_of_order_is_decided_in_this_method": true, "net_moment_μB_per_formula_unit": 3.49, "magnetisation_T": 0.18, "site_moments_μB": {"Y1": 0.4, "Y2": 0.33, "Sn1": -0.05, "Sn2": -0.07}, "spin_polarisation_at_fermi_level_percent": 37, "with_spin_orbit": {"sizes_of_spin_moments_μB": {"Y": 0.36}, "net_spin_moment_μB_per_formula_unit": 3.69}, "without_it_on_the_same_k_points": {"sizes_of_spin_moments_μB": {"Y": 0.36}, "net_spin_moment_μB_per_formula_unit": 3.69}, "list_of_orders": [{"order": "parallel spins", "energy_meV_per_magnetic_atom": 0}, {"order": "parallel spins on Y2 with Y1 and the smaller Y2 opposed (0.2 μB on only 2/5 of the Y)", "energy_meV_per_magnetic_atom": 22}, {"order": "another order (0.3 μB on only 1/5 of the Y)", "energy_meV_per_magnetic_atom": 25}, {"order": "no moments", "energy_meV_per_magnetic_atom": 43}]}, "ground_state": {"method": "r²SCAN", "program": "dft", "energy_above_hull_meV_per_atom": 48}, "notes_on_the_results": {"notes": ["By their coarse meshes of k-points, the list's energies can be several meV off.", "The crystal lies 48 meV per atom above another structure of this formula, a measured one (COD 1527516) in space group P6_3/mcm.", "This is the lowest state found from 12 collinear starts. The list's distances and energies, per Y, are from rougher runs with fewer k-points, on the structure relaxed from parallel spins. With the two compared states relaxed and with the full k-points, the best other state lies 23 meV per Y higher."]}}